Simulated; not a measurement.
{"formula": "LiAg2SbSe4", "space_group": "I-4", "property": "refractive index and optical absorption", "method": {"name": "r²SCAN+rVV10 by independent particles, moved to HSE06's gap, without excitons, local fields, phonons or spin–orbit coupling", "program": "dft", "known_error": "In our tests on 54 crystals with direct gaps over 1.2 eV, it missed the refractive index measured below the gap by 3% on average, while Abbe numbers were about a quarter too high, and absorption near the edge was often only half the measured."}, "notes": ["If p, d or f levels of Sb form a band edge, spin–orbit coupling mixes them, which can shrink the spread between polarisations.", "The onsets share the error of HSE06's gap. In our tests on 80 compounds of Cu or Ag, HSE06 missed the measured gap by 0.35 eV on average, and was usually too narrow.", "The remaining notes are on the crystal's structure and ground state.", "r²SCAN+rVV10 puts Cu's and Ag's filled d levels too high, so such a compound's gap is typically 0.6 to 1.1 eV too narrow, and can close."], "caution": "Some of these results are doubtful; see the notes after them.", "structure": {"cell": {"a": 6.005, "c": 11.605}, "sites": [["Li", "2a", 0, 0, 0], ["Ag", "2b", 0, 0, 0.5], ["Ag", "2c", 0, 0.5, 0.25], ["Sb", "2d", 0, 0.5, 0.75], ["Se", "8g", 0.2319, 0.2522, 0.8771]], "relaxed_in": "r²SCAN+rVV10", "starting_structure": "a calculated one from the Alexandria database"}, "values": {"refractive_index_at_long_wavelengths": 2.84, "electronic_permittivity": 8.09, "refractive_index_at_589_nm": 3.13, "refractive_index_at_589_nm_by_polarisation": {"across c": 3.14, "along c": 3.09}, "birefringence_at_long_wavelengths": 0.01, "birefringence_at_589_nm": 0.049, "abbe_number": null, "onset_of_direct_absorption_at_1_per_μm_eV": 1.26, "onset_above_band_gap_eV": 0.09, "onset_of_direct_absorption_at_10_per_μm_eV": 1.85, "direct_absorption_at_589_nm_per_μm": 37, "efficiency_of_an_ideal_solar_cell_0.5_μm_thick_by_direct_absorption_percent": 30.8}, "ground_state": {"method": "r²SCAN+rVV10", "program": "dft", "energy_above_hull_meV_per_atom": 41, "magnetic_order": "none"}, "notes_on_the_results": {"notes": ["Every transition is moved up by 0.58 eV, which makes the least direct gap 1.17 eV, as in HSE06. That is also its band gap.", "The transition across r²SCAN+rVV10's least direct gap, at Γ, is allowed: its Kane energy 2|p|²/m is 1.49 eV, as a mean over polarisations (0.00 across c and 4.5 along c). Another strong transition lies only 0.14 eV higher, and isn't counted.", "Some polarisation reaches 1 per μm at 1.19 eV, and at 1.33 eV all of them do, a spread of 0.14 eV. By axis, it is first reached at 1.33 eV across c and 1.19 eV along c.", "Up to 8 eV, the mean ε₂, smoothed by 0.1 eV, has peaks of 9.5 at 2.1 eV, 8.1 at 4.3 eV and 8.4 at 6.7 eV.", "Light of 589 nm lies above the direct gap, so the index there is the real part of a complex one, which we haven't tested and which can change fast with the wavelength. The mean index doesn't rise from 656 nm to 486, where it is 3.64 and 2.31, so it has no Abbe number.", "Sunlight (AM1.5G) offers 41.3 mA/cm² above the band gap of 1.17 eV, of which a film 500 nm thick on a mirror, with no reflection at its front, absorbs 38.2. With only the radiative loss of a perfect absorber with that gap, a film's efficiency would be 30.8%.", "Spin–orbit coupling, which is left out, narrows the least direct gap by 0.06 eV, and may move the onsets by as much."]}, "run_times": {"this_property": ["HSE06 single point with band energies (8 atoms, 75 k-points, bands at 3 k-points): 48 s on 16 vCPUs (Intel Xeon).", "r²SCAN+rVV10 single point with independent-particle optics (8 atoms, 144 k-points, 36-point k-mesh for the optics, 99 bands, k·p interpolation between the k-points): 54 s on 4 vCPUs (Intel Xeon).", "r²SCAN+rVV10 single point with independent-particle optics (8 atoms, 144 k-points, 1 k-point for the optics, 13 empty bands): 57 s on 4 vCPUs (Intel Xeon).", "Together these used 20 vCPU-minutes."]}}